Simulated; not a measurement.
{"material": "amorphous Si₇₇N₁₈B₅ at 2.387 g/cm³", "nominal_atomic_percent": {"B": 5.0, "N": 18.0, "Si": 77.0}, "how_its_cells_were_made": "Learned potentials (NEPs) cooled 6 melts of about 100 atoms (starting temperature 2900 to 3400 K) at 6.4 to 7.5 K/ps, at the stated density. Of several coolings of each, the amorphous one of lowest energy was annealed by the learned potential PET-MAD. The amorphous ones were 6 from NEP89. VASP, in r²SCAN+rVV10 without spin, then relaxed each glass's atoms at 0 K. Springs hindered gas molecules from forming while it was hot. The density is an input. So fast a quench leaves far more dangling bonds than a real film has, and the composition may really crystallise or unmix.", "cell": "Number 3 of 6. One cell's values scatter about the glass's.", "atoms_in_the_cell": {"B": 5, "N": 17, "Si": 75}, "structure": {"method": "A learned potential's quench, last relaxed in r²SCAN+rVV10 by our DFT code.", "cubic_cell_side_angstrom": 11.861, "positions_angstrom": {"B": [[1.59, 10.67, 3.07], [7.7, 9.73, 10.53], [1.39, 0.37, 3.82], [2.45, 1.54, 4.47], [1.4, 10.98, 9.46]], "N": [[6.09, 4.44, 6.56], [8.33, 8.52, 10.08], [9.59, 0.91, 8.27], [6.07, 7.11, 6.55], [9.34, 6.23, 11.04], [3.31, 6.93, 7.0], [2.06, 5.51, 9.22], [10.24, 10.04, 8.51], [7.64, 6.14, 8.66], [3.39, 3.94, 7.11], [4.88, 5.57, 8.74], [6.97, 9.7, 11.79], [10.46, 11.69, 10.79], [5.46, 3.95, 11.15], [6.32, 6.59, 10.97], [7.86, 10.98, 9.71], [4.18, 5.61, 4.88]], "Si": [[5.32, 10.3, 0.1], [0.26, 5.19, 3.73], [5.53, 4.49, 0.98], [9.15, 7.4, 4.61], [0.74, 9.03, 3.94], [4.51, 4.15, 5.75], [5.23, 2.32, 10.63], [5.58, 0.89, 0.58], [9.75, 1.03, 0.01], [7.36, 4.12, 5.41], [5.61, 6.84, 0.7], [8.94, 6.93, 7.71], [11.09, 2.48, 5.76], [10.92, 6.96, 10.63], [6.45, 11.34, 8.68], [11.24, 1.55, 7.88], [7.8, 5.77, 3.67], [4.0, 8.52, 0.93], [3.57, 6.0, 3.29], [2.68, 5.73, 10.9], [10.64, 5.41, 7.39], [7.62, 11.71, 5.01], [5.05, 5.48, 10.42], [11.29, 0.84, 4.07], [3.68, 3.87, 2.24], [2.24, 8.04, 11.39], [2.65, 8.53, 7.26], [9.31, 3.68, 6.62], [11.42, 4.14, 1.65], [7.34, 11.01, 2.79], [3.25, 1.38, 9.83], [11.13, 10.26, 6.98], [7.78, 4.49, 1.74], [1.21, 3.2, 4.8], [10.27, 9.18, 3.66], [0.55, 10.47, 1.29], [7.78, 0.66, 1.1], [5.09, 11.41, 2.35], [10.53, 1.96, 2.11], [8.53, 2.34, 8.45], [4.3, 2.43, 4.1], [7.47, 8.11, 6.22], [7.84, 6.83, 10.26], [4.33, 10.98, 9.85], [11.18, 6.51, 5.49], [0.18, 7.81, 0.76], [7.88, 9.23, 1.38], [0.97, 11.77, 7.67], [9.46, 4.78, 0.16], [3.79, 2.27, 7.69], [2.8, 0.58, 6.28], [3.95, 10.29, 6.0], [0.29, 5.29, 9.26], [9.52, 2.97, 10.56], [8.21, 2.39, 2.53], [6.38, 10.33, 6.49], [0.36, 11.63, 11.06], [3.3, 5.49, 8.0], [2.59, 9.38, 9.45], [9.82, 8.49, 9.15], [6.17, 1.82, 8.51], [4.53, 8.16, 3.38], [10.27, 9.43, 1.38], [3.49, 10.24, 3.6], [1.82, 3.91, 0.63], [1.36, 7.02, 2.76], [6.8, 2.05, 4.37], [4.53, 7.14, 5.7], [6.69, 7.55, 2.61], [6.24, 5.79, 7.68], [9.52, 11.4, 9.32], [1.37, 1.98, 11.11], [0.54, 8.45, 6.19], [9.92, 11.06, 5.05], [11.7, 3.03, 9.68]]}}, "density": {"method": "It's an input.", "g_per_cm3": 2.39}, "pressure": {"method": "The static pressure at that density, in r²SCAN+rVV10 by our DFT code.", "known_error": "It was within 1.5 GPa of VASP's in 19 films. It depends on the quench, and isn't a prediction of a deposited film's stress.", "gpa": -2.0}, "thermal_conductivity": {"method": "Calculated by the harmonic theory of Allen and Feldman, in r²SCAN+rVV10 without spin, by our plane-wave PAW DFT code. That relaxed the cell's atoms again at its volume, to 0.003 eV/Å, and found its force constants by perturbation theory, at 500 eV and the k-point (¼, ¼, ¼). They were interpolated to 4×4×4 wavevectors. The long-ranged forces of the Born charges are left out in this cell, where the filled and empty levels at that k-point, which may be a defect's, lie within 0.5 eV, and the levels there are smeared by 0.05 eV. A mode's diffusivity sums its couplings to the others by the heat flux, and we gave that sum's delta function a Gaussian's standard deviation of 1.3 meV, which is four spacings of the lower half of the modes. The modes have Bose–Einstein statistics, and the structure is frozen at every temperature. Anharmonicity, the long free paths of sound waves, any electrons' heat and a film's interfaces are left out.", "known_error": "It failed its check, and can read far too low. For 17 films of silicon nitride, silicon and carbon at room temperature, it gave a median 0.7 of the measured value, and 0.4 to 1.0 for eight in ten. It told them apart no better than one constant does. Hydrogenated silicon came out at a third of the measured value, and a bulk diamond-like carbon at under a tenth. Three carbon films read 0.8 to 1.5 at room temperature, and 0.4 to 0.9 at 100 K.", "cautions": ["Some of these results are doubtful; see the notes after them."], "at_300_k_w_per_m_k": 0.769, "along_x_y_and_z_at_300_k_w_per_m_k": [0.767, 0.757, 0.783], "by_temperature_w_per_m_k": {"100 K": 0.433, "150 K": 0.589, "200 K": 0.68, "250 K": 0.735, "300 K": 0.769, "400 K": 0.807, "500 K": 0.827, "600 K": 0.838}, "notes_on_the_results": {"cautions": ["In this cell, halving or doubling the Gaussian changes the value at 100 K by 17%."]}}, "run_times": ["r²SCAN+rVV10 relaxation, perturbation theory and Allen–Feldman sums in our DFT code (97 atoms): 538 s on 16 vCPUs (AMD EPYC)."]}